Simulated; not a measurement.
{"formula": "CaZn5Ga7", "space_group": "Imm2", "property": "Bader charges", "method": {"name": "r²SCAN, with Bader's analysis of the density", "program": "our DFT code", "known_error": "In our tests on over 100 crystals, our DFT code's and VASP's mean charges of an element differed by 0.01 e in the median, and by about 0.3 e at most, in perchlorates, where our DFT code's match a calculation with all the electrons."}, "notes": ["Sites are numbered by element in the order of the structure's list, and are given only where an element's atoms differ by 0.05 e or more.", "A Bader charge is not an oxidation state: in a salt it's usually smaller, and in an alloy it also counts how the atoms share the space.", "Our own script averages the atoms' charges, and gives any maximum of the density on a bond between two like atoms of a non-metal or metalloid to those atoms.", "Electrons between the atoms, as in an electride, count as an atom's unless the density has a maximum there."], "values": {"mean_charges_e": {"Ca": 1.37, "Zn": -0.04, "Ga": -0.17}, "charges_of_unlike_sites_e": {"Ga1": -0.13, "Ga2": -0.13, "Ga3": -0.21, "Ga4": -0.23, "Ga5": -0.11}, "mean_basin_volumes_Å3": {"Ca": 14.3, "Zn": 15.4, "Ga": 18.7}}, "structure": {"cell": {"a": 5.344, "b": 9.123, "c": 9.122}, "sites": [["Ca", "2a", 0, 0, 0], ["Zn", "2b", 0, 0.5, 0.2793], ["Zn", "8e", 0.2503, 0.2464, 0.7491], ["Ga", "2a", 0, 0, 0.3538], ["Ga", "2a", 0, 0, 0.6478], ["Ga", "2b", 0, 0.5, 0.7172], ["Ga", "4d", 0, 0.2948, 0.4977], ["Ga", "4d", 0, 0.352, 0.9994]], "relaxed_in": "r²SCAN", "starting_structure": "a calculated one from the Alexandria database"}, "ground_state": {"method": "r²SCAN", "program": "our DFT code", "energy_above_hull_meV_per_atom": 110, "magnetic_order": "none"}, "run_times": {"this_property": ["Our DFT code, r²SCAN single point with Bader charges (13 atoms, 384 k-points): 19 s on 16 vCPUs (AMD EPYC)."]}}